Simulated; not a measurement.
{"formula": "Hf2TiNi3PdAs4", "space_group": "Pm", "property": "Bader charges", "method": {"name": "r²SCAN, with Bader's analysis of the density", "program": "our DFT code", "known_error": "In our tests on over 100 crystals, our DFT code's and VASP's mean charges of an element differed by 0.01 e in the median, and by about 0.3 e at most, in perchlorates, where our DFT code's match a calculation with all the electrons."}, "notes": ["Sites are numbered by element in the order of the structure's list, and are given only where an element's atoms differ by 0.05 e or more.", "A Bader charge is not an oxidation state: in a salt it's usually smaller, and in an alloy it also counts how the atoms share the space.", "Our own script averages the atoms' charges, and gives any maximum of the density on a bond between two like atoms of a non-metal or metalloid to those atoms.", "Electrons between the atoms, as in an electride, count as an atom's unless the density has a maximum there.", "The values leave out spin–orbit coupling."], "values": {"mean_charges_e": {"Hf": 1.71, "Ti": 1.42, "Ni": -0.2, "Pd": -0.45, "As": -0.95}, "charges_of_unlike_sites_e": {"Hf1": 1.68, "Hf2": 1.75, "As1": -0.76, "As2": -0.92, "As3": -1.11, "As4": -1.01}, "mean_basin_volumes_Å3": {"Hf": 13.4, "Ti": 10.4, "Ni": 12.9, "Pd": 18.5, "As": 20.5}}, "structure": {"cell": {"a": 6.445, "b": 3.776, "c": 7.254, "beta": 89.88}, "sites": [["Hf", "1a", 0, 0, 0], ["Hf", "1b", 0.4521, 0.5, 0.5034], ["Ti", "1a", 0.5168, 0, 0.1222], ["Ni", "1a", 0.6029, 0, 0.7555], ["Ni", "1b", 0.3589, 0.5, 0.8717], ["Ni", "1b", 0.8184, 0.5, 0.2503], ["Pd", "1a", 0.121, 0, 0.3806], ["As", "1a", 0.2258, 0, 0.7066], ["As", "1a", 0.7349, 0, 0.4364], ["As", "1b", 0.2354, 0.5, 0.1752], ["As", "1b", 0.7235, 0.5, 0.9215]], "relaxed_in": "r²SCAN", "starting_structure": "a calculated one from the Open Quantum Materials Database"}, "ground_state": {"method": "r²SCAN", "program": "our DFT code", "energy_above_hull_meV_per_atom": 24, "magnetic_order": "none"}, "run_times": {"this_property": ["Our DFT code, r²SCAN single point with Bader charges (11 atoms, 500 k-points): 28 s on 16 vCPUs (AMD EPYC)."]}}